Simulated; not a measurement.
{"formula": "NaTl3U2S6", "space_group": "C2/m", "property": "magnetic ground state among collinear orders", "method": {"name": "r²SCAN+rVV10", "program": "dft", "known_error": "On compounds of Ce, Yb and the actinides in our tests, it told rightly whether a magnet has a net moment or is an antiferromagnet in 29 of 41, and gave moments to 30 of 43 that have no magnetic order. Its competing phases and elements may have used any of our builds. Put on one zero, their energies agreed within 0.13 meV per atom in nine of ten, but about one magnetic run in fifty ended in another state."}, "notes": ["The moments are spins alone, and a site's is that within a sphere whose radius is about 0.4 of its atom's shortest bond.", "A label such as S1 counts that element's sites, in the structure's order.", "The values with spin–orbit coupling rest on a further run, with no atom moved and the spins started along c. All the others leave it out. A small change in an actinide's spin doesn't show that the coupling matters little.", "The polarisation is averaged over about 0.1 eV.", "A partly filled 5f shell has several states in r²SCAN, and a calculation can end in one that is up to 0.1 eV per atom above the lowest, with another gap and another ranking of the magnetic orders.", "The moments on uranium are the spins alone, without the orbital moment, which opposes the spin and is usually as large or larger. The real moments on uranium, and their order, may be quite different, or they may vanish.", "r²SCAN+rVV10 can give a metal moments that are too large, or that the real one lacks, and can choose the wrong order."], "caution": "Some of these results are doubtful; see the notes after them.", "values": {"magnetic_order": "ferromagnetic", "kind_of_order_is_decided_in_this_method": false, "net_moment_μB_per_formula_unit": 4.0, "magnetisation_T": 0.15, "site_moments_μB": {"U": 1.85, "S1": -0.05, "S2": -0.07, "S3": -0.06}, "spin_polarisation_at_fermi_level_percent": 100, "whole_band_gap_of_the_insulating_spin_eV": 2.0, "with_spin_orbit": {"sizes_of_spin_moments_μB": {"U": 1.7}, "net_spin_moment_μB_per_formula_unit": 3.73}, "without_it_on_the_same_k_points": {"sizes_of_spin_moments_μB": {"U": 1.85}, "net_spin_moment_μB_per_formula_unit": 4.0}, "list_of_orders": [{"order": "spins opposed in none of the U–U pairs at 4.07 Å, none at 4.19 Å, none at 6.81 Å and all at 7.56 Å", "energy_meV_per_magnetic_atom": -0.3}, {"order": "parallel spins", "energy_meV_per_magnetic_atom": 0}, {"order": "spins opposed in none of the U–U pairs at 4.07 Å, all at 4.19 Å, none at 6.81 Å and none at 7.56 Å", "energy_meV_per_magnetic_atom": 0.1}, {"order": "spins opposed in none of the U–U pairs at 4.07 Å, all at 4.19 Å, all at 6.81 Å and all at 7.56 Å", "energy_meV_per_magnetic_atom": 0.1}, {"order": "spins opposed in all of the U–U pairs at 4.07 Å, half at 4.19 Å, none at 6.81 Å and half at 7.56 Å", "energy_meV_per_magnetic_atom": 11.4}]}, "structure": {"cell": {"a": 18.866, "b": 4.073, "c": 8.701, "beta": 109.63}, "sites": [["Na", "2a", 0, 0, 0], ["Tl", "2c", 0, 0, 0.5], ["Tl", "4i", 0.3463, 0, 0.1734], ["U", "4i", 0.335, 0, 0.6813], ["S", "4i", 0.1691, 0, 0.1141], ["S", "4i", 0.1797, 0, 0.5449], ["S", "4i", 0.4778, 0, 0.7571]], "relaxed_in": "r²SCAN+rVV10", "starting_structure": "a calculated one from the Alexandria database"}, "ground_state": {"method": "r²SCAN+rVV10", "program": "dft", "energy_above_hull_meV_per_atom": 38}, "notes_on_the_results": {"notes": ["By their coarse meshes of k-points, the list's energies can be several meV off.", "The magnetic order is undecided, since the lowest states are too close to rank with confidence. One of them has opposed spins and no net moment, and the values are for another.", "This is the lowest state found from 11 collinear starts. The list's distances and energies, per U, are from rougher runs with fewer k-points, on the structure relaxed from parallel spins. With the two compared states relaxed and with the full k-points, the best other state lies 0.1 meV per U higher. The list leaves out further states, from +0.7 up.", "It is a half-metal, with its gap in the minority spin. r²SCAN puts the filled 5f levels of uranium too high and the empty ones too low, which can close a gap, and then makes its magnetic order and spin polarisation unreliable.", "Spin–orbit coupling takes the ground state's density of states at the Fermi level from 0.33 to 0.48 per eV per atom."]}}